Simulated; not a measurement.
{"formula": "Sr5Zr3F22", "space_group": "P2_12_12", "property": "electric field gradients and quadrupole couplings", "method": {"name": "r²SCAN", "program": "dft", "known_error": "In our tests on 74 crystals, 83 quadrupole couplings of various elements lay typically 10% from the measured ones, and within 25% four times in five, though small ones can be far off."}, "notes": ["The gradients are for atoms at rest. Vzz is the tensor's principal value of largest size. A coupling is the size of eQVzz/h, for the isotope's tabulated quadrupole moment Q (Stone, IAEA, INDC(NDS)-0833, 2021). A site's number counts its element's sites in the structure's order.", "The remaining notes are on the crystal's structure and ground state.", "The gap of a halide in r²SCAN is typically 25 to 35% too narrow, by our tests."], "caution": "Some of these results are doubtful; see the notes after them.", "structure": {"cell": {"a": 7.643, "b": 10.334, "c": 10.256}, "sites": [["Sr", "2a", 0, 0, 0.0216], ["Sr", "2a", 0, 0, 0.461], ["Sr", "2b", 0, 0.5, 0.9371], ["Sr", "4c", 0.2358, 0.7058, 0.2529], ["Zr", "2b", 0, 0.5, 0.5386], ["Zr", "4c", 0.2463, 0.788, 0.7751], ["F", "4c", 0.0112, 0.7987, 0.8759], ["F", "4c", 0.0281, 0.3425, 0.1237], ["F", "4c", 0.0639, 0.158, 0.2923], ["F", "4c", 0.0672, 0.8471, 0.635], ["F", "4c", 0.088, 0.3895, 0.3702], ["F", "4c", 0.0906, 0.6104, 0.7073], ["F", "4c", 0.2121, 0.3916, 0.6005], ["F", "4c", 0.2139, 0.6069, 0.4735], ["F", "4c", 0.2163, 0.9832, 0.8313], ["F", "4c", 0.2369, 0.8873, 0.1143], ["F", "4c", 0.2409, 0.1541, 0.0737]], "relaxed_in": "r²SCAN", "starting_structure": "a measured one from the Crystallography Open Database"}, "values": {"sites": {"Sr1": {"Vzz_1e21_V_per_m2": -7.95, "asymmetry": 0.56, "Vzz_axis": "at 25° to its shortest bond (to F)", "isotope": "87Sr", "quadrupole_coupling_size_MHz": 58.6, "highest_NQR_line_MHz": 9.52}, "Sr2": {"Vzz_1e21_V_per_m2": 0.37, "asymmetry": 0.35, "Vzz_axis": "along a", "isotope": "87Sr", "quadrupole_coupling_size_MHz": 2.7, "highest_NQR_line_MHz": 0.445}, "Sr3": {"Vzz_1e21_V_per_m2": -7.6, "asymmetry": 0.33, "Vzz_axis": "at 13° to its shortest bond (to F)", "isotope": "87Sr", "quadrupole_coupling_size_MHz": 56.0, "highest_NQR_line_MHz": 9.26}, "Sr4": {"Vzz_1e21_V_per_m2": -4.18, "asymmetry": 0.81, "Vzz_axis": "towards a neighbouring F", "isotope": "87Sr", "quadrupole_coupling_size_MHz": 30.8, "highest_NQR_line_MHz": 4.85}, "Zr1": {"Vzz_1e21_V_per_m2": -10.3, "asymmetry": 0.46, "isotope": "91Zr", "quadrupole_coupling_size_MHz": 43.7, "highest_NQR_line_MHz": 12.6}, "Zr2": {"Vzz_1e21_V_per_m2": -10.4, "asymmetry": 0.6, "isotope": "91Zr", "quadrupole_coupling_size_MHz": 44.4, "highest_NQR_line_MHz": 12.6}, "F1": {"Vzz_1e21_V_per_m2": 5.13, "asymmetry": 0.77}, "F2": {"Vzz_1e21_V_per_m2": 5.86, "asymmetry": 0.72}, "F3": {"Vzz_1e21_V_per_m2": 5.21, "asymmetry": 0.26}, "F4": {"Vzz_1e21_V_per_m2": 5.56, "asymmetry": 0.14}, "F5": {"Vzz_1e21_V_per_m2": 9.47, "asymmetry": 0.04}, "F6": {"Vzz_1e21_V_per_m2": 8.35, "asymmetry": 0.49}, "F7": {"Vzz_1e21_V_per_m2": 5.82, "asymmetry": 0.67}, "F8": {"Vzz_1e21_V_per_m2": 5.31, "asymmetry": 0.34}, "F9": {"Vzz_1e21_V_per_m2": 5.69, "asymmetry": 0.68}, "F10": {"Vzz_1e21_V_per_m2": -1.44, "asymmetry": 0.36}, "F11": {"Vzz_1e21_V_per_m2": 6.33, "asymmetry": 0.1}}}, "ground_state": {"method": "r²SCAN", "program": "dft", "energy_above_hull_meV_per_atom": 0, "magnetic_order": "none"}, "notes_on_the_results": {"notes": ["Where the asymmetry is near 1, Vzz's sign and axis say little."]}, "run_times": {"this_property": ["r²SCAN single point with electric field gradients (60 atoms, 54 k-points): 41 s on 16 vCPUs (AMD EPYC)."]}}